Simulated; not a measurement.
{"formula": "Cr3O(PO4)3", "space_group": "P2_1/m", "property": "Bader charges", "method": {"name": "r²SCAN+U (U = 1 eV on Cr), with Bader's analysis of the density", "program": "our DFT code", "known_error": "In our tests on over 100 crystals, our DFT code's and VASP's mean charges of an element differed by 0.01 e in the median, and by about 0.3 e at most, in perchlorates, where our DFT code's match a calculation with all the electrons."}, "notes": ["Sites are numbered by element in the order of the structure's list, and are given only where an element's atoms differ by 0.05 e or more.", "A Bader charge is not an oxidation state: in a salt it's usually smaller, and in an alloy it also counts how the atoms share the space.", "Our own script averages the atoms' charges, and gives any maximum of the density on a bond between two like atoms of a non-metal or metalloid to those atoms.", "Electrons between the atoms, as in an electride, count as an atom's unless the density has a maximum there.", "The remaining notes are on the crystal's structure and ground state.", "r²SCAN+U can choose the wrong magnetic order, or give one to a crystal that really has none."], "caution": "The crystal's structure or ground state is in some doubt; see the notes after the results.", "values": {"mean_charges_e": {"Cr": 2.08, "P": 3.9, "O": -1.38}, "charges_of_unlike_sites_e": {"Cr1": 2.0, "Cr2": 2.08, "Cr3": 2.18, "O1": -1.44, "O2": -1.48, "O3": -1.42, "O4": -1.28, "O5": -1.4, "O6": -0.99, "O7": -1.41, "O8": -1.43, "O9": -1.41, "O10": -1.43}, "mean_basin_volumes_Å3": {"Cr": 7.6, "P": 2.8, "O": 15.0}}, "structure": {"cell": {"a": 7.3, "b": 6.212, "c": 10.343, "beta": 99.59}, "sites": [["Cr", "2a", 0, 0, 0], ["Cr", "2e", 0.2304, 0.25, 0.5509], ["Cr", "2e", 0.6395, 0.25, 0.8093], ["P", "2e", 0.2621, 0.25, 0.2277], ["P", "2e", 0.2989, 0.25, 0.8738], ["P", "2e", 0.7859, 0.25, 0.5261], ["O", "2e", 0.0831, 0.25, 0.1182], ["O", "2e", 0.2012, 0.25, 0.3615], ["O", "2e", 0.347, 0.25, 0.7329], ["O", "2e", 0.5033, 0.25, 0.9472], ["O", "2e", 0.6654, 0.25, 0.6343], ["O", "2e", 0.8623, 0.25, 0.9065], ["O", "2e", 0.9915, 0.25, 0.5904], ["O", "4f", 0.1958, 0.0473, 0.9007], ["O", "4f", 0.2665, 0.5508, 0.5582], ["O", "4f", 0.3736, 0.0533, 0.2023]], "relaxed_in": "r²SCAN+U (U = 1 eV on Cr)", "starting_structure": "a calculated one from the Alexandria database"}, "ground_state": {"method": "r²SCAN+U", "program": "our DFT code", "energy_above_hull_meV_per_atom": 72, "magnetic_order": "ferromagnetic"}, "notes_on_the_results": {"notes": ["The basins leave out 2% of the cell, where the density is under 0.001 electrons per bohr³.", "The remaining notes are on the crystal's structure and ground state.", "The ground state's Fermi level lies about 0.9 eV below a gap of about 1.0 eV, with 4 holes between them for every 38 atoms.", "The crystal comes out as a metal with its U, which suits insulators: a U favours moments, and an order of charges or orbitals that would open a gap can be missed."]}, "run_times": {"this_property": ["Our DFT code, r²SCAN+U single point with Bader charges (38 atoms, 240 k-points, spin-polarised): 3.3 min on 16 vCPUs (AMD EPYC)."]}}